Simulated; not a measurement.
{"formula": "ZnMo2O7", "space_group": "P2_1", "property": "surface energy and band edges", "of": {"face": "(1 0 -1)", "termination": "O (out of 3 O), with O at 1.05 Å, Mo at 1.48 Å, ZnO2 at 2.17 Å, 2 O (out of 3 O) at 2.43 Å and O at 2.65 Å beneath it as cut"}, "method": {"name": "r²SCAN on a slab", "program": "dft"}, "notes": ["The cut isn't flat, but goes round some atoms.", "The cut breaks 4.6 Zn–O (2.02 to 2.05 Å) and 2.3 Mo–O (2.39 Å) bonds per nm², for the two new faces together.", "The slab is bare and stoichiometric. A learned potential (PET-OMat) chose its cut and starting positions, from which r²SCAN relaxed it, with its middle held.", "The remaining notes are on the crystal's structure and ground state.", "In a wide-gap oxide of Ti, V, Nb, Ta, Mo or W, the gap in r²SCAN is typically 0 to 15% below the measured edge of absorption, by our tests."], "caution": "Some of these results are doubtful; see the notes after them.", "values": {"surface_energy_J_per_m2": null, "ionisation_energy_eV": null, "electron_affinity_eV": null}, "structure": {"cell": {"a": 5.303, "b": 8.843, "c": 7.757, "beta": 84.76}, "sites": [["Zn", "2a", 0.148, 0, 0.3988], ["Mo", "2a", 0.3249, 0.4749, 0.8893], ["Mo", "2a", 0.3853, 0.6155, 0.3385], ["O", "2a", 0.0248, 0.5058, 0.8195], ["O", "2a", 0.1965, 0.4894, 0.4658], ["O", "2a", 0.2543, 0.7882, 0.409], ["O", "2a", 0.3099, 0.0889, 0.5983], ["O", "2a", 0.4023, 0.2853, 0.8654], ["O", "2a", 0.3266, 0.5333, 0.1191], ["O", "2a", 0.4558, 0.0772, 0.244]], "relaxed_in": "r²SCAN", "starting_structure": "a calculated one from the Alexandria database", "slab": {"atoms": 60, "thickness_A": 12.6, "surface_cell": {"a": 8.84, "b": 9.79, "gamma": 90.0}}}, "ground_state": {"method": "r²SCAN", "program": "dft", "energy_above_hull_meV_per_atom": 52, "magnetic_order": "none"}, "notes_on_the_results": {"notes": ["More than 3.5 Å below the face, neighbouring atoms move 0.5 Å against each other as the slab relaxes, so it may no longer be a piece of this crystal. So its figures are unreliable, and none is given as a value.", "The remaining notes are on the crystal's structure and ground state.", "The crystal's relaxation moved far from the starting structure."], "on_the_method": {"known_error": "None applies, since it gives no value."}}, "run_times": {"this_property": ["The learned potential PET-OMat, first guess at the structure, which DFT may not use (20 atoms): 18 s on 4 vCPUs (AMD EPYC).", "The learned potential PET-OMat, screening and relaxations of candidate slabs, 4 runs (at most 128 atoms): from 3.6 min (1 face) to 13 min (13 faces) on 16 vCPUs, summing to 26 min.", "r²SCAN relaxation in a fixed cell (60 atoms, 4 k-points, cell with vacuum, 12 steps): 60 s on 16 vCPUs (AMD EPYC).", "r²SCAN single point (60 atoms, 9 k-points, cell with vacuum): 26 s on 16 vCPUs (AMD EPYC).", "r²SCAN single point, 4 runs (20 atoms): from 11 s (36 k-points) to 32 s (42 k-points) on 4 vCPUs, summing to 92 s.", "r²SCAN single point, 2 runs (cell with vacuum): 2.4 min (60 atoms, 12 k-points) and 3.9 min (100 atoms, 6 k-points) on 4 vCPUs (Intel Xeon 6975P-C).", "r²SCAN single point, 3 runs (cell with vacuum): from 22 s (60 atoms, 4 k-points) to 73 s (100 atoms, 9 k-points) on 16 vCPUs (Intel Xeon), summing to 2.2 min.", "r²SCAN relaxation in a fixed cell, 2 runs (4 k-points, cell with vacuum): 53 s (60 atoms, 7 steps) and 71 s (100 atoms, 8 steps) on 16 vCPUs (Intel Xeon).", "r²SCAN single point with band energies (100 atoms, 9 k-points, bands at 16 k-points, cell with vacuum): 3.6 min on 16 vCPUs (Intel Xeon).", "r²SCAN single point with band energies, 2 runs (20 atoms, bands at 1 k-point): 8 s (20 k-points) and 9 s (24 k-points) on 4 vCPUs.", "HSE06 single point with band energies (20 atoms, 20 k-points, bands at 4 k-points): 42 s on 16 vCPUs (Intel Xeon).", "HSE06 single point (60 atoms, 4 k-points, cell with vacuum): 3.0 min on 16 vCPUs (Intel Xeon).", "Together these used 11 vCPU-hours.", "These runs were for 4 cuts of its faces together."]}}